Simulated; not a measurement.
{"formula": "CuTeCl6", "space_group": "C2", "property": "band gap", "method": {"name": "HSE06, without phonons or spin–orbit coupling, but for the values that name the coupling", "program": "dft", "known_error": "In our tests on 44 magnetic insulators of 3d metals, HSE06 missed the measured gap, mostly an edge of absorption, by 0.7 eV on average, and was usually too wide."}, "notes": ["Whether the gap is direct is judged in the zone of the magnetic cell, which is twice as large as the crystal's primitive cell and folds its bands.", "That is with the moments along c, and is only an estimate, since a magnet's band edges may be other states in the two methods.", "The remaining notes are on the crystal's structure and ground state.", "r²SCAN binds monovalent Cu in halides too weakly against divalent Cu and the metal, by 0.3 to 0.5 eV for each Cu atom in our tests against measurement. So it makes the real CuCl, CuBr and CuI unstable, and halides with less Cu too stable.", "r²SCAN+rVV10 can choose the wrong magnetic order, or give one to a crystal that really has none."], "caution": "The crystal's structure or ground state is in some doubt; see the notes after the results.", "structure": {"cell": {"a": 6.202, "b": 10.947, "c": 6.561, "beta": 104.06}, "sites": [["Cu", "2a", 0, 0, 0], ["Te", "2b", 0, 0.8801, 0.5], ["Cl", "4c", 0.2219, 0.0506, 0.798], ["Cl", "4c", 0.2238, 0.73, 0.7095], ["Cl", "4c", 0.2659, 0.8982, 0.2537]], "relaxed_in": "r²SCAN+rVV10", "starting_structure": "a calculated one from the Alexandria database"}, "values": {"band_gap_eV": 2.06, "gap_type": "indirect", "least_direct_gap_eV": 2.11, "band_gap_with_spin_orbit_eV": 2.05, "sizes_of_the_largest_moments_within_atomic_spheres_μB": {"Cu": 0.66}}, "ground_state": {"method": "r²SCAN+rVV10", "program": "dft", "energy_above_hull_meV_per_atom": 67, "band_gap_eV": 0.81, "band_gap_with_spin_orbit_eV": 0.81, "magnetic_order": "antiferromagnetic", "kind_of_order_is_decided_in_this_method": false}, "notes_on_the_results": {"notes": ["The gap with spin–orbit coupling is HSE06's, less the 0.01 eV that the coupling takes from the gap in r²SCAN+rVV10 on this structure.", "The remaining notes are on the crystal's structure and ground state.", "The magnetic order is undecided, since the lowest states are too close to rank with confidence.", "The gap depends on the order: in r²SCAN+rVV10 and on the same k-points, another state, with a net moment of 1.0 μB per formula unit, has a gap that is 0.11 eV narrower."]}, "run_times": {"this_property": ["HSE06 single point with band energies (16 atoms, 18 k-points, bands at 7 k-points, spin-polarised): 2.4 min on 16 vCPUs (Intel Xeon)."]}}